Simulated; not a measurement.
{"molecule": "Cu(acac)(CNMe)", "what": "The cross section and rate for the ionisation of (acetylacetonato)(methyl isocyanide)copper by electrons, with its polarisability, in the gas", "formula": "C7H10CuNO2", "ligands": {"acac": "acetylacetonato", "CNMe": "methyl isocyanide"}, "about": "Each species is calculated as one molecule in vacuum, in its lowest form found. Molecules are chosen to fill series, and some have never been made.", "series": ["The ions of Cu(CNMe)X, in the gas", "The ions of Cu(acac)L (L neutral), in the gas"], "method": {"structure": "The lowest form found of the neutral, a singlet, from starts that the learned potential OrbMol-v2 proposed. It was relaxed in ωB97X-D3(BJ), in PySCF.", "cross_section": "The binary-encounter-Bethe (BEB) model of Kim and Rudd (Phys. Rev. A 50, 3954), a formula with no fitted constant, on the binding and kinetic energies of Hartree–Fock orbitals from PySCF 2.15.1. Those are in def2-TZVP. The level with the largest share (94%) of the orbital that ωB97X-D3(BJ)'s ion lacks is moved to ωB97M-V's vertical ionisation energy, as is any that lies above that, and the others keep Hartree–Fock's energies, which are often too deep. The rates depend strongly on those levels, so they're rougher than the peak. It's the total over all the ions that a collision gives, but leaves out excitation followed by autoionisation. Orbitals of like energies are listed together. Atoms beyond Ne have that basis uncontracted, and SBKJC core potentials, after Huo and Kim (Chem. Phys. Lett. 319, 576). Ionisation from those cores is left out.", "on_G₀W₀'s_levels": "The same sum, on ωB97X-D3(BJ)'s orbitals in that basis, with their binding energies from PySCF's G₀W₀ (density-fitted, by analytic continuation), and with no level moved. Each estimates a band of the photoelectron spectrum, without spin–orbit coupling, though beyond about 20 eV a real band often breaks up into satellites. Levels that DFT puts deeper than 40 eV only keep DFT's energies, and are marked so. A level's make-up is Löwdin's, in the free atoms' orbitals.", "dipole_and_polarisability": "ωB97M-V without its VV10 term, in PySCF, with all electrons in x2c-TZVPPall and diffuse functions. The polarisability is the electronic part alone, from the dipole in small static fields."}, "checks_against_measurements": ["On 1 measured peak cross section of a transition metal's compound, BEB on Hartree–Fock's levels is off by 0.30 Å² (2.0%), but that is too few to judge. BEB on G₀W₀'s levels is off by 9.7%.", "The rates, and the cross sections away from the peak, aren't checked.", "On 23 measured first photoelectron bands of transition metals' compounds (mostly closed shells), G₀W₀ is off by a mean of 0.25 eV (2.6%) and at most 0.7 eV, which passes the limit of 5% that was set beforehand. Their deeper levels aren't checked.", "On 16 measured polarisabilities (of hydrides, halides, three metallocenes and OsO4), ωB97M-V is off by a mean of 0.31 Å³ (3.6%), which passes the limit of 6% that was set beforehand, as do its trends. It had no case like this one, so this counts as unchecked."], "doubts": ["Some of these results are doubtful; see the notes after them."], "vertical_ionisation_energy_eV": {"ωB97M-V": 7.39, "PBE0-D3(BJ)": 7.15, "r²SCAN-D4": 6.99, "B2GP-PLYP-D3(BJ)": 8.31}, "Hartree–Fock_orbitals_[binding_eV,kinetic_eV,electrons]": [[8.1, 39.7, 2], [9.4, 123.9, 2, "moved to the ionisation energy"], [10.9, 184.5, 2], [11.8, 121.9, 2], [11.9, 166.0, 2], [12.0, 205.7, 2], [12.1, 152.0, 2], [12.3, 203.2, 2], [13.2, 138.5, 2], [13.4, 52.5, 2], [14.0, 36.3, 2], [14.2, 64.7, 2], [14.4, 55.8, 4], [14.6, 32.5, 2], [15.3, 30.7, 2], [15.4, 48.1, 2], [15.8, 31.6, 2], [16.6, 62.5, 2], [17.2, 50.3, 2], [17.5, 57.0, 2], [18.1, 29.4, 4], [18.9, 53.8, 2], [20.9, 45.3, 4], [25.1, 37.7, 2], [26.7, 39.7, 2], [27.9, 44.0, 2], [28.7, 44.0, 2], [35.7, 58.7, 2], [36.2, 70.0, 4], [91.0, 137.3, 6], [139.7, 72.1, 2], [306.4, 436.0, 14], [425.5, 601.7, 2], [557.8, 794.4, 4]], "BEB_cross_section_Å²": {"8 eV": 0.056, "10 eV": 0.628, "12 eV": 1.22, "15 eV": 2.65, "20 eV": 6.61, "30 eV": 13.4, "50 eV": 20.0, "70 eV": 22.2, "100 eV": 22.6, "200 eV": 19.4, "500 eV": 12.3, "1000 eV": 7.76}, "its_peak": {"eV": 90, "Å²": 22.7}, "BEB_rate_coefficient_for_Maxwellian_electrons_m³_per_s": {"kT = 2 eV": {"value": 7.4e-16, "with_the_methods'_highest_and_lowest_ionisation_energies": [5.7e-16, 8.2e-16]}, "kT = 3 eV": {"value": 4.6e-15, "with_the_methods'_highest_and_lowest_ionisation_energies": [3.9e-15, 4.8e-15]}, "kT = 5 eV": {"value": 2.6e-14, "with_the_methods'_highest_and_lowest_ionisation_energies": [2.4e-14, 2.7e-14]}, "kT = 10 eV": {"value": 1.4e-13, "with_the_methods'_highest_and_lowest_ionisation_energies": [1.3e-13, 1.4e-13]}}, "on_G₀W₀'s_levels": {"G₀W₀_levels_[binding_eV,kinetic_eV,electrons,make-up]": [[7.5, 149.7, 2, "43% O 2p, 38% Cu 3d"], [7.8, 50.5, 2, "57% C 2p, 36% O 2p"], [8.2, 219.0, 2, "75% Cu 3d"], [8.8, 240.2, 4, "88% Cu 3d"], [9.0, 229.8, 2, "87% Cu 3d"], [9.8, 142.3, 2, "44% Cu 3d, 26% O 2p"], [10.2, 82.6, 2, "60% O 2p"], [11.6, 64.4, 2, "54% O 2p, 26% C 2p"], [12.3, 43.4, 2, "42% C 2p, 33% O 2p"], [13.0, 38.2, 2, "56% C 2p, 29% H 1s"], [13.3, 47.3, 6, "44% C 2p, 24% N 2p"], [13.7, 30.9, 2, "54% C 2p, 36% H 1s"], [13.8, 47.7, 2, "48% C 2p, 38% O 2p"], [14.4, 30.5, 4, "60% C 2p, 20% H 1s"], [14.6, 59.6, 2, "48% C 2p, 29% C 2s"], [15.4, 39.9, 2, "54% C 2p"], [15.5, 53.8, 2, "40% O 2p, 38% C 2p"], [16.8, 52.9, 2, "40% O 2p, 20% C 2p"], [17.0, 30.1, 4, "50% C 2p, 23% N 2p"], [18.5, 47.0, 2, "42% C 2p, 26% C 2s"], [19.2, 43.9, 2, "32% C 2p, 22% N 2p"], [21.8, 38.7, 2, "44% C 2s, 30% C 2p"], [23.2, 40.7, 2, "48% C 2s, 22% H 1s"], [23.8, 44.9, 2, "53% C 2s, 22% C 2p"], [25.5, 45.9, 2, "40% C 2s, 37% N 2p"], [30.5, 59.2, 2, "50% N 2s, 25% C 2s"], [30.5, 70.5, 4, "57% O 2s"], [78.2, 137.2, 6, "100% Cu 3p", "DFT's"], [122.0, 72.0, 2, "99% Cu 3s", "DFT's"], [280.4, 435.5, 14, "99% C 1s", "DFT's"], [394.0, 601.1, 2, "99% N 1s", "DFT's"], [521.9, 793.8, 4, "100% O 1s", "DFT's"]], "BEB_cross_section_Å²": {"8 eV": 0.0787, "10 eV": 0.81, "12 eV": 1.84, "15 eV": 4.18, "20 eV": 9.51, "30 eV": 17.6, "50 eV": 25.0, "70 eV": 27.1, "100 eV": 27.2, "200 eV": 22.9, "500 eV": 14.4, "1000 eV": 9.03}, "its_peak": {"eV": 85, "Å²": 27.4}, "BEB_rate_coefficient_for_Maxwellian_electrons_m³_per_s": {"kT = 2 eV": 1.1e-15, "kT = 3 eV": 6.6e-15, "kT = 5 eV": 3.7e-14, "kT = 10 eV": 1.8e-13}, "agreement": "Its first level, at 7.47 eV, is 1% above ωB97M-V's vertical ionisation energy without its spin–orbit shift. Its peak is 21% above that on Hartree–Fock's levels, and its rate at kT = 3 eV is 45% above theirs."}, "in_ωB97M-V": {"dipole_moment_D": 5.25, "mean_polarisability_Å³": 19.5}, "atoms_in_ωB97X-D3(BJ)_Å": "Cu 0.000 0.000 0.000; C -3.302 2.564 -0.809; C -2.436 1.522 -0.129; O -1.315 1.309 -0.681; C -2.930 0.887 1.030; C -2.257 -0.101 1.779; C -2.944 -0.675 3.002; O -1.108 -0.575 1.532; H -3.485 2.252 -1.849; H -2.750 3.516 -0.847; H -4.263 2.720 -0.300; H -3.920 1.186 1.377; H -2.307 -0.502 3.883; H -3.938 -0.241 3.179; H -3.038 -1.765 2.879; C 1.676 -0.513 -0.582; N 2.729 -0.838 -0.946; C 4.018 -1.236 -1.390; H 3.915 -1.929 -2.236; H 4.553 -1.736 -0.571; H 4.586 -0.351 -1.711", "notes_on_the_results": {"doubts": ["The double hybrid lies 0.93 eV outside the other functionals' range for the vertical ionisation energy. Either side may be wrong, as where one determinant describes a species badly."]}, "run_times": ["ωB97X-D3(BJ) relaxations of a neutral species, with its vibrations, and its single points in four functionals and with spin–orbit coupling, and its ions at that structure, its Hartree–Fock orbitals and its dipole in small fields, in PySCF (21 atoms): 1,210 s on 16 vCPUs (AMD EPYC).", "ωB97X-D3(BJ) single points of a neutral and its cation, with the neutral's Hartree–Fock orbitals and G0W0 levels, in PySCF (21 atoms): 406 s on 16 vCPUs (Intel Xeon)."]}